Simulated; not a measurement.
{"material": "amorphous SiO₂/largely crystalline HfO₂ with an oxide layer of 50% V and 50% Zr", "family": "dipole layers between amorphous silica and largely crystalline hafnia", "design": {"dopant": "V", "codopant": "Zr", "share": 50}, "added_cations_1e14_per_cm2": {"V": 3.63, "Zr": 3.63}, "method": "Learned potentials made this structure. NEP89 quenched the two films, and PET-MAD relaxed them, and then, with every mass set to 25 u, melted the middle of the stack at 5000 K, held it at 3200 K for 4.5 ps, cooled it to 1400 K in 9 ps and then to 100 K, and relaxed it. r²SCAN at 500 eV (PAW, Γ point, dipole correction) then relaxed it for up to 12 steps, towards 0.12 eV/Å. Atoms tagged 0 stayed where the potentials put them, and those tagged 2 moved as one body. The undoped stacks' and crystalline oxides' values were calculated beforehand in the DFT code, with the same PAW files. A threshold shift is the vacuum step of a blank, which is the same stack with a layer of HfO₂, less this stack's.", "check_against_measurements": "This method missed its check: for six elements, differences between mean shifts were 0.32 V off, where 0.25 was allowed and predicting no change gives 0.44. That supports a large change's direction, and not its size. The other quantities are unchecked. No measured shift was compared for V. No measured shift was compared for Zr.", "limits": "There is no silicon channel, gate metal or fixed charge, and the layer was put at the interface by hand. The potentials have no explicit long-range electrostatics. PET-MAD's energies favour large dipoles more than r²SCAN's do, so it probably exaggerates differences between layers. The slab's free faces can set its gap. The melt's height is fixed by an assumed volume for each oxide, which the added thickness mostly repeats.", "note": "This is one small glass. Its step scatters from glass to glass by 0.6 to 1.2 V, depending on the layer, so only the mean of many is a prediction. A state's shares are as the DFT code divides it among the atoms, and another division would give other shares.", "zero_of_the_shifts": "The blank only adds HfO₂ to HfO₂, which should shift nothing, yet its vacuum step lies 0.26 ± 0.05 V from that of the stack with no layer, for an unknown cause. So the zero of these shifts is unsure by about that much, and those from the blank were mostly more negative than the measured ones. This layer's mean shift is negative from the blank and positive from the stack with no layer, so the calculation doesn't show which way it moves a threshold.", "threshold_shift_of_all_cells_V": {"mean": -0.211, "standard_error": 0.069, "cells": 127, "mean_from_the_stack_with_no_layer": 0.052}, "r2SCAN": {"vacuum_step_hafnia_less_silica_eV": 0.169, "slab_gap_eV": 2.474, "highest_filled_state_shares": {"Si": 0.0, "O": 0.95, "Hf": 0.05, "Zr": 0.0, "V": 0.0}, "lowest_empty_state_shares": {"Si": 0.02, "O": 0.28, "Hf": 0.0, "Zr": 0.02, "V": 0.69}, "threshold_shift_V": -0.79, "largest_force_left_eV_per_angstrom": 0.095, "dopants": {"V": {"effective_coordination_number": 3.77, "oxygen_bond_angstrom": 1.7, "share_of_its_oxygens_on_Si": 0.38, "share_of_its_oxygens_on_Hf": 0.19}, "Zr": {"effective_coordination_number": 5.12, "oxygen_bond_angstrom": 2.053, "share_of_its_oxygens_on_Si": 0.25, "share_of_its_oxygens_on_Hf": 0.4}}, "Si_O_Si_bridges": 42, "oxygens_on_one_Si": 11, "O_O_bonds": 0}, "structure_from_the_learned_potentials": {"cell_angstrom": [10.5, 10.5, 30.0], "elements": "Si O O Si Si O O O O Si O O O Si O Si O Si O O O O Si O Si Si Si Si O O Si O O O Si Si Si Si O O O O Si O O O Si O O O O O O O O Si O O O O O O O O O Si O Si O Si O Si O O O Hf O O Hf O Hf Hf Hf O O Hf Hf O Hf O O O Hf O Hf O O O O O Hf Hf O O Hf O Hf O O O O O O Hf Hf O O Hf O O O O O Hf O Hf O O O Hf O Hf O O O Hf Hf O O Hf O O O O Zr O Zr O O O O O O O O Zr O O O O O V Zr V V O O O O V", "tags": "01111010111010101101110001110011001101001000010100111111110111100010000121221121212121122221121111212221221111211112212212112222221221121211212111111111111111111111111111", "positions_angstrom": [[6.169, 8.598, 8.61], [10.423, 8.815, 14.85], [9.621, 3.099, 9.925], [9.83, 9.898, 10.996], [7.857, 4.179, 13.315], [3.147, 6.063, 6.851], [1.799, 6.94, 11.662], [7.966, 6.501, 6.108], [5.606, 8.134, 10.075], [8.164, 5.602, 16.091], [1.593, 1.756, 16.602], [3.481, 0.656, 8.271], [6.976, 1.689, 15.157], [1.668, 5.991, 7.541], [5.588, 5.798, 11.269], [1.436, 3.488, 6.242], [0.789, 10.273, 11.451], [1.613, 0.616, 12.586], [7.749, 8.847, 8.802], [8.273, 5.152, 14.534], [4.926, 1.191, 10.289], [2.081, 6.865, 14.292], [9.06, 3.06, 6.588], [9.16, 4.525, 7.232], [2.323, 1.757, 8.459], [9.775, 4.241, 11.085], [5.021, 4.701, 12.308], [0.939, 6.79, 10.352], [2.502, 4.258, 5.229], [5.231, 5.897, 5.451], [8.67, 7.738, 9.519], [9.006, 4.687, 17.142], [0.892, 1.212, 8.98], [1.892, 6.64, 9.021], [6.347, 7.198, 11.207], [10.389, 2.946, 13.571], [6.396, 6.218, 6.595], [2.492, 7.371, 15.791], [6.425, 4.864, 7.532], [9.197, 1.808, 7.621], [1.149, 7.372, 16.72], [5.918, 7.503, 7.451], [6.14, 3.351, 6.955], [2.119, 2.193, 6.906], [5.834, 2.175, 8.025], [2.929, 2.802, 9.547], [3.899, 4.96, 5.879], [6.781, 7.741, 12.681], [10.445, 3.09, 5.648], [4.702, 3.563, 6.206], [3.13, 8.846, 15.752], [2.712, 1.534, 11.826], [10.402, 5.586, 10.412], [0.325, 3.749, 12.199], [3.686, 5.349, 12.956], [3.769, 2.217, 10.839], [4.548, 3.412, 11.513], [9.224, 0.441, 9.918], [7.493, 2.953, 6.073], [5.96, 10.197, 13.045], [8.377, 4.636, 11.815], [10.137, 8.281, 10.233], [2.34, 10.046, 13.467], [9.209, 6.753, 8.439], [0.376, 6.528, 6.621], [5.028, 0.92, 8.69], [7.836, 6.941, 10.591], [9.854, 1.72, 9.104], [5.696, 10.062, 8.19], [9.309, 6.097, 6.991], [1.32, 4.409, 7.602], [2.906, 6.783, 12.903], [7.361, 10.146, 22.953], [7.464, 8.799, 19.233], [2.107, 2.41, 24.719], [5.612, 3.782, 23.243], [5.546, 8.005, 15.006], [0.472, 8.674, 19.232], [3.863, 6.365, 24.346], [2.151, 8.788, 21.165], [2.111, 3.78, 23.246], [5.712, 9.806, 19.03], [9.11, 9.032, 23.246], [3.708, 6.42, 16.361], [5.614, 5.22, 24.77], [7.375, 2.068, 20.54], [0.364, 7.287, 20.679], [7.36, 7.62, 22.762], [0.363, 6.367, 24.346], [0.358, 7.619, 22.762], [9.111, 7.661, 24.719], [5.602, 0.952, 20.35], [2.064, 10.043, 19.562], [5.613, 10.47, 24.769], [2.193, 4.911, 19.419], [3.398, 1.017, 18.799], [9.16, 8.735, 21.126], [9.084, 3.508, 21.082], [2.108, 7.66, 24.721], [10.471, 3.268, 18.966], [2.11, 9.031, 23.247], [7.363, 6.367, 24.345], [3.856, 7.619, 22.763], [7.731, 0.721, 18.694], [0.361, 1.117, 24.344], [0.361, 10.144, 22.956], [0.293, 2.123, 20.615], [3.813, 8.957, 19.206], [2.135, 0.98, 21.004], [7.288, 5.982, 19.134], [0.357, 2.368, 22.76], [5.626, 8.768, 21.013], [2.001, 4.171, 17.506], [9.026, 4.778, 19.368], [7.369, 7.374, 20.67], [9.111, 10.47, 24.769], [3.854, 2.368, 22.76], [5.65, 4.823, 19.589], [0.363, 4.896, 22.956], [2.112, 10.469, 24.77], [2.044, 3.526, 20.954], [5.608, 2.412, 24.715], [2.168, 6.316, 20.927], [3.903, 7.461, 20.649], [2.114, 5.219, 24.771], [3.862, 1.118, 24.344], [9.108, 2.412, 24.715], [3.861, 4.895, 22.956], [5.609, 7.661, 24.718], [9.111, 3.782, 23.244], [4.292, 0.942, 14.755], [7.362, 1.118, 24.342], [3.86, 10.144, 22.956], [9.068, 0.952, 20.877], [7.269, 3.484, 19.166], [5.61, 9.032, 23.245], [3.858, 2.078, 20.629], [7.357, 2.371, 22.759], [9.082, 6.225, 20.875], [9.256, 9.938, 19.443], [9.112, 5.22, 24.769], [0.406, 0.682, 19.155], [7.362, 4.897, 22.954], [3.959, 3.495, 19.164], [4.088, 9.461, 14.107], [8.688, 9.637, 12.079], [8.028, 0.448, 16.593], [3.96, 7.966, 12.718], [4.86, 2.998, 16.438], [3.942, 5.996, 19.153], [5.809, 0.337, 17.059], [6.229, 4.19, 13.28], [0.533, 1.476, 13.413], [7.826, 9.592, 14.834], [9.401, 9.543, 17.272], [0.184, 3.178, 16.782], [8.822, 7.084, 16.177], [5.624, 8.117, 17.635], [0.361, 3.741, 14.862], [5.592, 3.446, 21.136], [8.743, 2.818, 13.512], [7.335, 9.328, 13.258], [3.151, 2.519, 17.402], [10.137, 8.226, 16.279], [5.466, 1.532, 15.799], [6.562, 5.756, 16.431], [5.62, 6.222, 21.033], [9.283, 1.826, 16.47], [0.37, 5.818, 19.195], [5.367, 7.088, 16.368]]}, "structure_after_r2SCAN": {"cell_angstrom": [10.5, 10.5, 30.0], "elements": "Si O O Si Si O O O O Si O O O Si O Si O Si O O O O Si O Si Si Si Si O O Si O O O Si Si Si Si O O O O Si O O O Si O O O O O O O O Si O O O O O O O O O Si O Si O Si O Si O O O Hf O O Hf O Hf Hf Hf O O Hf Hf O Hf O O O Hf O Hf O O O O O Hf Hf O O Hf O Hf O O O O O O Hf Hf O O Hf O O O O O Hf O Hf O O O Hf O Hf O O O Hf Hf O O Hf O O O O Zr O Zr O O O O O O O O Zr O O O O O V Zr V V O O O O V", "tags": "01111010111010101101110001110011001101001000010100111111110111100010000121221121212121122221121111212221221111211112212212112222221221121211212111111111111111111111111111", "positions_angstrom": [[6.169, 8.598, 8.61], [10.52, 8.862, 14.898], [9.643, 3.109, 9.914], [9.865, 9.9, 10.993], [7.9, 4.139, 13.337], [3.147, 6.063, 6.851], [1.862, 6.943, 11.664], [7.966, 6.501, 6.108], [5.628, 8.124, 10.08], [8.265, 5.576, 16.117], [1.667, 1.731, 16.645], [3.481, 0.656, 8.271], [7.061, 1.659, 15.204], [1.668, 5.991, 7.541], [5.641, 5.787, 11.273], [1.436, 3.488, 6.242], [0.828, 10.292, 11.413], [1.658, 0.607, 12.569], [7.749, 8.847, 8.802], [8.322, 5.089, 14.565], [4.92, 1.19, 10.284], [2.148, 6.868, 14.297], [9.06, 3.06, 6.588], [9.16, 4.525, 7.232], [2.323, 1.757, 8.459], [9.813, 4.222, 11.11], [5.07, 4.69, 12.31], [0.972, 6.783, 10.377], [2.502, 4.258, 5.229], [5.231, 5.897, 5.451], [8.685, 7.746, 9.521], [9.069, 4.659, 17.187], [0.892, 1.212, 8.98], [1.892, 6.64, 9.021], [6.377, 7.199, 11.224], [10.425, 2.894, 13.596], [6.396, 6.218, 6.595], [2.576, 7.39, 15.79], [6.425, 4.864, 7.532], [9.197, 1.808, 7.621], [1.257, 7.394, 16.749], [5.918, 7.503, 7.451], [6.14, 3.351, 6.955], [2.119, 2.193, 6.906], [5.834, 2.175, 8.025], [2.947, 2.812, 9.524], [3.899, 4.96, 5.879], [6.84, 7.728, 12.691], [10.445, 3.09, 5.648], [4.702, 3.563, 6.206], [3.19, 8.875, 15.717], [2.709, 1.589, 11.817], [10.442, 5.579, 10.45], [0.357, 3.697, 12.214], [3.732, 5.332, 12.957], [3.781, 2.238, 10.831], [4.589, 3.425, 11.475], [9.232, 0.442, 9.922], [7.493, 2.953, 6.073], [6.063, 10.194, 13.032], [8.421, 4.618, 11.842], [10.161, 8.286, 10.221], [2.445, 10.011, 13.362], [9.209, 6.753, 8.439], [0.376, 6.528, 6.621], [5.028, 0.92, 8.69], [7.86, 6.943, 10.589], [9.854, 1.72, 9.104], [5.696, 10.062, 8.19], [9.309, 6.097, 6.991], [1.32, 4.409, 7.602], [2.973, 6.778, 12.909], [7.441, 10.06, 23.031], [7.551, 8.705, 19.304], [2.187, 2.324, 24.797], [5.691, 3.696, 23.322], [5.651, 8.052, 15.026], [0.542, 8.6, 19.295], [3.943, 6.279, 24.424], [2.222, 8.703, 21.233], [2.191, 3.694, 23.324], [5.821, 9.74, 19.146], [9.19, 8.946, 23.324], [3.809, 6.455, 16.349], [5.693, 5.134, 24.848], [7.429, 2.007, 20.633], [0.443, 7.212, 20.753], [7.439, 7.534, 22.84], [0.443, 6.281, 24.424], [0.438, 7.533, 22.84], [9.19, 7.576, 24.797], [5.659, 0.893, 20.417], [2.137, 9.982, 19.654], [5.692, 10.384, 24.847], [2.293, 4.862, 19.498], [3.414, 1.001, 18.875], [9.244, 8.654, 21.193], [9.166, 3.432, 21.152], [2.188, 7.574, 24.799], [10.505, 3.178, 19.009], [2.19, 8.945, 23.326], [7.442, 6.281, 24.423], [3.935, 7.533, 22.841], [7.754, 0.617, 18.75], [0.441, 1.032, 24.422], [0.441, 10.059, 23.034], [0.353, 2.052, 20.686], [3.905, 8.928, 19.299], [2.21, 0.898, 21.103], [7.362, 5.913, 19.208], [0.437, 2.282, 22.838], [5.723, 8.701, 21.076], [2.069, 4.119, 17.578], [9.1, 4.706, 19.444], [7.456, 7.288, 20.755], [9.191, 10.384, 24.848], [3.934, 2.282, 22.838], [5.723, 4.768, 19.678], [0.442, 4.81, 23.034], [2.191, 10.383, 24.848], [2.119, 3.445, 21.001], [5.688, 2.326, 24.793], [2.258, 6.241, 21.001], [3.979, 7.404, 20.726], [2.194, 5.133, 24.849], [3.941, 1.032, 24.422], [9.188, 2.326, 24.793], [3.941, 4.809, 23.034], [5.688, 7.575, 24.796], [9.191, 3.696, 23.322], [4.386, 0.92, 14.709], [7.442, 1.032, 24.42], [3.94, 10.058, 23.034], [9.118, 0.876, 20.93], [7.339, 3.409, 19.247], [5.69, 8.946, 23.323], [3.912, 2.022, 20.703], [7.436, 2.285, 22.837], [9.163, 6.139, 20.951], [9.329, 9.862, 19.519], [9.192, 5.134, 24.848], [0.474, 0.61, 19.242], [7.442, 4.811, 23.032], [4.044, 3.452, 19.226], [4.174, 9.462, 14.096], [8.753, 9.614, 12.094], [8.072, 0.416, 16.669], [4.06, 7.93, 12.717], [4.91, 2.974, 16.428], [4.032, 5.966, 19.21], [5.822, 0.358, 17.094], [6.27, 4.156, 13.276], [0.576, 1.424, 13.434], [7.9, 9.561, 14.862], [9.462, 9.495, 17.321], [0.259, 3.136, 16.846], [8.972, 7.039, 16.134], [5.703, 8.138, 17.652], [0.388, 3.675, 14.895], [5.662, 3.373, 21.21], [8.78, 2.77, 13.505], [7.413, 9.307, 13.29], [3.23, 2.477, 17.464], [10.234, 8.228, 16.31], [5.529, 1.509, 15.804], [6.672, 5.797, 16.456], [5.692, 6.155, 21.113], [9.34, 1.779, 16.565], [0.455, 5.738, 19.279], [5.47, 7.112, 16.382]]}, "run_times": ["melt and quench of 2 cells with the learned potential PET-MAD, 64 runs (170 atoms): 2,926 to 6,431 s each on 4 vCPUs (AMD EPYC, Intel Xeon).", "r²SCAN relaxation, 128 runs (170 atoms): 110 to 1,240 s each on 16 vCPUs (AMD EPYC, Intel Xeon).", "HSE06 single point, 3 runs (170 atoms): 637 to 2,384 s each on 16 vCPUs (AMD EPYC, Intel Xeon)."]}